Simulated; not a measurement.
{"formula": "HfCrMn", "space_group": "Pm", "property": "orbital make-up of the electronic states", "method": {"name": "r²SCAN, with Löwdin's projections of the states", "program": "our DFT code", "known_error": "In our tests on 61 crystals, our DFT code and VASP agreed within 0.05 eV on a centre and 1 point on a share nine times in ten, but another choice of orbitals often changes a share by 10 to 60% of itself, and typically moves a centre by 0.1 eV, or by 0.3 for an early metal's d and 0.7 for a metal's p."}, "notes": ["Our DFT code projects the states on free atoms' orbitals, made orthogonal by Löwdin's method, and our own script averages over energy, so counts and shares are approximate.", "A shell's centre is the mean energy of the middle 80% of its filled states, over all its element's atoms, and its marks are the means around their 10% and 90% points. Its count includes its share of the bonds, so a formally empty shell has one too.", "Energies are from the Fermi level, and states are counted down to −12 eV, or −17 for Hf 5d and Cr 3d. A shell may have gaps between its marks, so its centre is a mean and needn't be a level. Weight in a distant band can pull a mark far out, and the centre too.", "Densities of states are of both spins, and are converged to about 5%, except beside narrow peaks and in dips. Those at the Fermi level are averaged over about 0.1 eV, so beside a steep edge they take in its tail.", "The rest of the states lies in shells that aren't named, such as most elements' outer s, or in no orbital, as between the atoms. Most metals' empty p shells aren't projected on, so their neighbours' counts and shares take in part of that weight.", "These states are calculated without spin–orbit coupling, which would split Hf 5d.", "The remaining notes are on the crystal's structure and ground state.", "r²SCAN puts the magnetic metals Cr, Fe and Co too low in energy beside many of their compounds, so one that has been made can seem unstable, most of all where that element is among its competing phases.", "A non-collinear magnetic order, of which none was calculated, may be lower.", "r²SCAN can give a metal moments that are too large, or that the real one lacks, and can choose the wrong order.", "r²SCAN's large moments on Mn made several metals' volumes over 5% too large in our tests."], "caution": "The crystal's structure or ground state is in some doubt; see the notes after the results.", "structure": {"cell": {"a": 5.096, "b": 8.38, "c": 5.102, "beta": 118.74}, "sites": [["Hf", "2c", 0, 0.1861, 0], ["Hf", "2c", 0.335, 0.313, 0.6631], ["Cr", "1a", 0.4864, 0, 0.5191], ["Cr", "1a", 0.996, 0, 0.5083], ["Cr", "2c", 0.6693, 0.2517, 0.3296], ["Mn", "1a", 0.4941, 0, 0.0062], ["Mn", "1b", 0.3477, 0.5, 0.1516], ["Mn", "1b", 0.8485, 0.5, 0.6523], ["Mn", "1b", 0.8574, 0.5, 0.1409]], "relaxed_in": "r²SCAN", "starting_structure": "a guess, made by putting other elements into another crystal's structure, and relaxing or resizing it with learned potentials"}, "values": {"filled_shells": {"Hf 5d": {"electrons_per_atom": 3.1, "centre_eV": -1.86, "lower_mark_eV": -4.0, "upper_mark_eV": -0.4}, "Cr 3d": {"electrons_per_atom": 5.1, "centre_eV": -1.92, "lower_mark_eV": -3.5, "upper_mark_eV": -0.6}, "Mn 3d": {"electrons_per_atom": 5.7, "centre_eV": -2.67, "lower_mark_eV": -3.9, "upper_mark_eV": -0.8}}, "states_at_the_fermi_level_per_eV_per_atom": 0.63, "mean_states_per_eV_per_atom_in_ranges_from_the_fermi_level": {"−1.5 to 0 eV": 1.12, "−0.3 to 0 eV": 0.83, "0 to 0.3 eV": 0.6, "0 to 1.5 eV": 1.02}, "shares_at_the_fermi_level_percent": {"Hf 5d": 34, "Cr 3d": 30, "Mn 3d": 20, "the rest": 15}, "states_at_the_fermi_level_per_eV_per_atom_of_its_element": {"Hf 5d": 0.64, "Cr 3d": 0.57, "Mn 3d": 0.39}}, "ground_state": {"method": "r²SCAN", "program": "our DFT code", "energy_above_hull_meV_per_atom": 44, "magnetic_order": "ferrimagnetic"}, "notes_on_the_results": {"notes": ["Within 1.5 eV of the Fermi level the density of states, per eV and atom and averaged over about 0.1 eV, is highest (1.45) at −0.95 eV. Within 1.5 eV of the Fermi level it is lowest (0.59) at +0.10 eV.", "The remaining notes are on the crystal's structure and ground state.", "The crystal's relaxation began in space group Amm2 with 12 atoms in the primitive cell, and didn't keep that symmetry.", "Another structure of this formula, one from OQMD in space group Imma, lies 6 meV per atom below the crystal."]}, "run_times": {"this_property": ["Our DFT code, r²SCAN single point with density of states (12 atoms, 320 k-points, 1,800-point k-mesh for the density of states, spin-polarised): 6.2 min on 16 vCPUs (AMD EPYC)."]}}